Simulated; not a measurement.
{"formula": "CrZn6", "space_group": "Fm-3m", "property": "altermagnetism and spin splitting", "method": {"name": "r²SCAN", "program": "dft", "known_error": "Its classing of a given order agreed with a second analysis for all 137 antiferromagnets in our tests, so it is as sure as the calculated order and structure."}, "notes": ["The remaining notes are on the crystal's structure and ground state.", "r²SCAN puts the magnetic metals Cr, Fe and Co too low in energy beside many of their compounds, so one that has been made can seem unstable, most of all where that element is among its competing phases.", "r²SCAN can give a metal moments that are too large, or that the real one lacks, and can choose the wrong order."], "caution": "The crystal's structure or ground state is in some doubt; see the notes after the results.", "structure": {"cell": {"a": 7.535}, "sites": [["Cr", "4a", 0, 0, 0], ["Zn", "24d", 0, 0.25, 0.25]], "relaxed_in": "r²SCAN", "starting_structure": "a guess, made by putting other elements into another crystal's structure, and relaxing or resizing it with learned potentials"}, "values": {"is_altermagnet": false, "largest_spin_moment_within_a_sphere_μB": 2.84}, "ground_state": {"method": "r²SCAN", "program": "dft", "energy_above_hull_meV_per_atom": 62, "magnetic_order": "antiferromagnetic"}, "notes_on_the_results": {"notes": ["In the calculated order, spins are opposed in 2/3 of the Cr–Cr pairs at 5.33 Å and in none at 7.53 Å. The real crystal's pattern can be another.", "It isn't an altermagnet, since a translation takes one spin's atoms to the other's, which makes the two spins' bands the same at every k-point. None of the orders that were searched is one.", "The remaining notes are on the crystal's structure and ground state.", "In its magnetic order, a distortion strains the crystal by up to 0.3%, which is averaged out in the structure that is given."]}}